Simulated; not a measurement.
{"formula": "LiPdAl2", "space_group": "Fm-3m", "property": "shifts of the vibrations at Γ with pressure", "method": {"name": "harmonic modes at Γ, from force constants by perturbation theory in r²SCAN, in cells with 2% less and more volume, with the shape and atoms relaxed", "program": "The DFT code, with our own scripts for the modes and their slopes", "known_error": "In our only test on a metal, Sb, the slope was nearly twice the measured one, while in 14 insulators without moments, half of 62 measured slopes, all under 10 cm⁻¹ per GPa, were met within 0.4."}, "notes": ["A Grüneisen parameter is −d ln ν/d ln V, and a slope is that times the frequency over the bulk modulus, both at zero pressure and 0 K.", "In our tests on 20 non-magnetic metals in r²SCAN, 1.5 times the k-points along each axis changed the highest line's Grüneisen parameter by 3% or less in 18, and by 10 and 14% in the other two.", "In our tests, two codes' Grüneisen parameters differed by up to 0.15 for lines above 170 cm⁻¹, and mostly by up to 0.4 for those from 90 to 150, and none under 90 was compared.", "The k-points can move a metal's low modes far: in our tests a denser mesh raised one by half in one metal, and made a large imaginary one real in another."], "caution": "Some of these results are doubtful; see the notes after them.", "structure": {"cell": {"a": 6.062}, "sites": [["Li", "4a", 0, 0, 0], ["Pd", "4b", 0.5, 0.5, 0.5], ["Al", "8c", 0.25, 0.25, 0.25]], "relaxed_in": "r²SCAN", "starting_structure": "a measured one from the Crystallography Open Database"}, "values": {"highest_mode_slope_cm-1_per_GPa": 5.0, "highest_mode_gruneisen_parameter": 1.32, "least_gruneisen_parameter_of_modes_from_50_cm-1": 1.32, "modes": [{"frequency_cm-1": 198, "symmetry": "T1u", "allowed_in": "infrared", "gruneisen_parameter": 2.55, "slope_cm-1_per_GPa": 4.4, "kinetic_energy_and_motion": "Al 53%, Pd 36%"}, {"frequency_cm-1": 270, "symmetry": "T2g", "allowed_in": "Raman", "gruneisen_parameter": 1.91, "slope_cm-1_per_GPa": 4.5, "kinetic_energy_and_motion": "Al 100%"}, {"frequency_cm-1": 440, "symmetry": "T1u", "allowed_in": "infrared", "gruneisen_parameter": 1.32, "slope_cm-1_per_GPa": 5.0, "kinetic_energy_and_motion": "Li 85%"}], "bulk_modulus_GPa": 115}, "ground_state": {"method": "r²SCAN", "program": "dft", "energy_above_hull_meV_per_atom": 0, "magnetic_order": "none"}, "notes_on_the_results": {"notes": ["If it's really a metal, free electrons largely hide the infrared lines.", "A separate calculation of its harmonic spectrum, by frozen waves, found no imaginary mode at its own wavevectors."]}, "run_times": {"this_property": ["r²SCAN relaxation in a fixed cell, 3 runs (4 atoms, 16×16×16 k-mesh, 1 step): 10 to 11 s each on 4 vCPUs (Intel Xeon), summing to 31 s.", "r²SCAN DFPT Γ-point phonons with their ground state, 3 runs (4 atoms, 15×15×15 k-mesh): 53 to 82 s each on 16 vCPUs (Intel Xeon), summing to 3.6 min.", "Together these used 59 vCPU-minutes."]}}